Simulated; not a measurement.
{"formula": "LuRh3C", "space_group": "Pm-3m", "property": "electric field gradients and quadrupole couplings", "method": {"name": "r²SCAN", "program": "dft", "known_error": "In our tests on 74 crystals, 83 quadrupole couplings of various elements lay typically 10% from the measured ones, and within 25% four times in five, though small ones can be far off."}, "notes": ["The gradients are for atoms at rest. Vzz is the tensor's principal value of largest size.", "Spin–orbit coupling is left out, which can move the gradients at and beside Lu. In our tests it moved some heavy elements' by next to nothing, and Bi's in Bi₂Se₃ by over half."], "caution": "Some of these results are doubtful; see the notes after them.", "values": {"sites": {"Lu": {"Vzz_1e21_V_per_m2": 0.0}, "Rh": {"Vzz_1e21_V_per_m2": 1.19, "asymmetry": 0.0, "Vzz_axis": "along ⟨100⟩ (towards a neighbouring C)"}, "C": {"Vzz_1e21_V_per_m2": 0.0}}}, "structure": {"cell": {"a": 4.118}, "sites": [["Lu", "1a", 0, 0, 0], ["Rh", "3c", 0, 0.5, 0.5], ["C", "1b", 0.5, 0.5, 0.5]], "relaxed_in": "r²SCAN", "starting_structure": "a calculated one from the Materials Project"}, "ground_state": {"method": "r²SCAN", "program": "dft", "energy_above_hull_meV_per_atom": 27, "magnetic_order": "none"}, "notes_on_the_results": {"notes": ["At Rh, a coarser mesh of k-points changes the gradient by 8%.", "Among the atoms of Rh, Vzz lies along 3 different directions.", "By Löwdin's projections, Rh's d orbitals hold 8.27 electrons, and dxy + dx²−y² − (dxz + dyz)/2 − dz² is +0.54, with z along the axis of Vzz. These counts move charge from anions to cations, so they compare only between sites with like neighbours, and to about 0.03 electron. A positive imbalance makes Vzz more positive, but uneven p orbitals, which aren't counted, often outweigh it."]}, "run_times": {"this_property": ["r²SCAN single point with electric field gradients, 2 runs (5 atoms): 11 s (2,916 k-points) and 16 s (5,488 k-points) on 4 vCPUs (AMD EPYC).", "r²SCAN single point (5 atoms, 1,372 k-points): 8 s on 4 vCPUs (AMD EPYC).", "Together these used 2.3 vCPU-minutes."]}}